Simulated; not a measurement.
{"formula": "ZrS3", "space_group": "Cmcm", "property": "point defect", "of": {"defect": "Zr vacancy"}, "method": {"name": "r²SCAN+rVV10 supercell at one k-point, searched from several starting structures in PBEsol, corrected for its size, and set against HSE06's band edges", "program": "VASP 6.6.1, with our DFT code for the band edges and the permittivity, and pydefect 0.10.1 for the correction"}, "notes": ["Charges from +2 to −2 were calculated, in a supercell of 48 atoms whose images lie 10.1 Å apart. There, at one mean-value k-point, away from Γ, VASP relaxed eleven defect structures with PBEsol, and then, with r²SCAN+rVV10, the best at each charge that the defect held. A relaxation stops, often at its first step in the second functional, once it is predicted to gain under 4 meV more in the first or 8 meV in the second, and that gain is counted. One that runs out of steps may have up to 50 meV left. The size correction (after Kumagai and Oba) uses a static permittivity of 5.6 to 15.1 by axis.", "The remaining notes are on the crystal's structure and ground state.", "The gap in r²SCAN+rVV10 is typically 20 to 30% too narrow, by our tests."], "caution": "Some of these results are doubtful; see the notes after them.", "values": {"host_band_gap_eV": 1.82, "stable_charges": null, "transition_levels": [{"charges": "0/-1", "above_valence_band_eV": null, "below_conduction_band_eV": null}, {"charges": "-1/-2", "above_valence_band_eV": null, "below_conduction_band_eV": null}], "formation_energy_with_fermi_level_at_valence_band_top_eV": {"0": null, "-1": 3.81, "-2": 5.16}, "formation_energy_with_fermi_level_in_mid_gap_eV": null, "growth_for_these_energies": {"favours_the_defect": "most", "chemical_potentials_from_elements_at_0_K_eV": {"Zr": -5.73}, "in_equilibrium_with": ["elemental S"]}, "opposite_growth": {"chemical_potentials_from_elements_at_0_K_eV": {"Zr": -4.71}, "in_equilibrium_with": ["solid ZrS₂ from the Materials Project"], "adds_to_formation_energy_eV": 1.02}, "unpaired_electrons": {"0": 0, "-1": 1, "-2": 0}}, "structure": {"cell": {"a": 5.144, "b": 18.237, "c": 3.637}, "sites": [["Zr", "4c", 0, 0.1742, 0.25], ["S", "4c", 0, 0.7233, 0.25], ["S", "8g", 0.2015, 0.9118, 0.25]], "relaxed_in": "r²SCAN+rVV10", "starting_structure": "a calculated one from the Alexandria database"}, "ground_state": {"method": "r²SCAN+rVV10", "program": "our DFT code", "energy_above_hull_meV_per_atom": 7, "magnetic_order": "none"}, "notes_on_the_results": {"notes": ["Aligned by the mean electrostatic potential, HSE06's valence-band top lies 0.37 eV below r²SCAN+rVV10's, and its conduction-band bottom 0.19 eV above r²SCAN+rVV10's, whose gap is 1.27 eV with the supercell's settings. Unless it is said below, a deep level stays put while those edges move, so its depth changes by that edge's shift.", "At a charge of 0, its 8 nearest S (at first 2.61 to 2.72 Å away) move by up to 0.6 Å outwards and 0.1 Å inwards, and two S have formed a bond of 2.40 Å. At a charge of −1, with one unpaired electron and 79% of the atoms' spin on two S, its 8 nearest S (at first 2.61 to 2.72 Å away) move by up to 0.5 Å outwards and 0.1 Å inwards, and two S have formed a bond of 2.49 Å. At a charge of −2, its 8 nearest S (at first 2.61 to 2.72 Å away) move by up to 0.5 Å outwards.", "The following capture's numbers are only for information, and aren't settled, since the energy of one of its two charges isn't. At a charge of 0 the defect can capture an electron from the conduction-band bottom, which frees 1.00 eV. The atoms then move, by 6.0 amu^½ Å in mass-weighted distance, and give 0.83 eV to phonons, so the emission peaks at 0.18 eV. Of that relaxation, 0.08 eV is the correction for the cell's size, mostly for the ions' polarisation beyond it. The motion and its forces are only those within the cell. By the forces that set off that motion, the phonons' mean energy is 20 meV, and so the Huang–Rhys factor is 42. That makes the band 0.30 eV wide at half its height in the cold, and 0.50 eV at 300 K. The two states' parabolas cross 0.01 eV up, which is the classical barrier to capture without light. Any error in HSE06's gap passes into these energies.", "A separate search, for the crystal's neutral vacancies, which our DFT code relaxed from a learned potential's guesses, found this defect lower, with a formation energy at the valence-band top of 2.26 eV at a charge of 0. So which charges are stable isn't settled, nor is any level or energy that this undercuts.", "These numbers aren't settled, and are only for information. The charges that came out stable are 0, −1 and −2. With the Fermi level at the valence-band top, the formation energy came out at 2.99 eV at a charge of 0. Counted from the valence-band top, the runs put the level (0/−1) at 0.82 eV and the level (−1/−2) at 1.35 eV. In mid-gap the formation energy came out at 2.90 eV.", "The remaining notes are on the crystal's structure and ground state.", "The crystal lies 7 meV per atom above another structure of this formula, one from the Materials Project in space group P2_1/m."], "on_the_method": {"known_error": "This sort of defect wasn't checked systematically, but donors' levels deeper than 0.1 eV were 0.4 eV from measured ones on average, and anion vacancies' 0.6 eV; formation energies were 0.5 eV off for Schottky and Frenkel pairs, nearly all in halides, and a like calculation of neutral oxygen vacancies was 0.8 eV off."}}, "run_times": {"this_property": ["Our DFT code, r²SCAN single point, 2 runs (8 atoms): 4 s (60 k-points) and 17 s (200 k-points) on 4 vCPUs.", "Our DFT code, r²SCAN single point with band energies, 2 runs (8 atoms, 60 k-points): 6 s (bands at 4 k-points) and 22 s (bands at 83 k-points) on 4 vCPUs.", "Our DFT code, HSE06 single point with band energies (8 atoms, 96 k-points, bands at 1 k-point): 38 s on 16 vCPUs (AMD EPYC).", "Our DFT code, r²SCAN single point with band energies (8 atoms, 140 k-points, bands at 4 k-points): 6 s on 4 vCPUs (AMD EPYC).", "Our DFT code, r²SCAN DFPT Γ-point phonons, permittivity and Born charges with their ground state (8 atoms, 120 k-points, further k-points of its own for the field's response): 26 s on 16 vCPUs (AMD EPYC).", "pydefect, finite-size charge corrections, 13 runs: 2 to 3 s each on 4 vCPUs, summing to 27 s.", "Its runs, timed or not, include those on the perfect crystal, and any on an element, but not those behind its hull of competing phases."]}}